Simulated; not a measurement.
{"formula": "Pb3Te2At2", "space_group": "C2/m", "property": "spin–orbit splittings at the band edges", "method": {"name": "r²SCAN with spin–orbit coupling", "program": "dft", "known_error": "In our tests on 11 semiconductors with no atom heavier than tellurium, r²SCAN's split-off energies were typically 5% under the measured ones (in Carrier and Wei, arXiv:cond-mat/0403409), while its gaps are usually too narrow, and its spin splittings have had only one test against measurement (Sakano et al., arXiv:1205.3005)."}, "notes": ["The bands, and so the gap, were made self-consistent with spin–orbit coupling, with no atom moved.", "The crystal has an inversion, which with time reversal keeps every level twofold, so no band's spins are split.", "Coordinates of k are in the reciprocal axes of the conventional cell.", "The remaining notes are on the crystal's structure and ground state.", "Nearly all the compounds of At from which the hull is built are copies of like elements' compounds, so a missing competing phase is likelier than usual.", "Spin–orbit coupling, left out unless a result names it, is strong in At. In our r²SCAN tests it raised four astatides' formation energies by 0.2 eV per At atom, lowered KAtF₄'s by as much, and narrowed the astatides' gaps by up to 0.9 eV.", "The ground state's two gaps alone don't show whether spin–orbit coupling has inverted the bands.", "Without spin–orbit coupling, the gap in r²SCAN+rVV10 of a compound of Pb, Bi or Po can be far wider than the real one, as it is in PbTe and Bi₂Te₃.", "With spin–orbit coupling a gap in r²SCAN+rVV10 is usually too narrow, unless the bands are inverted, so it needn't be nearer the real one than the gap without."], "caution": "Some of these results are doubtful; see the notes after them.", "values": {"r²SCAN_gap_without_the_coupling_eV": 1.34, "r²SCAN_gap_with_the_coupling_eV": 0.48, "valence_top_at": "zone-boundary point k = (1, 0, −0.5)", "conduction_bottom_at": "near k = (0.97, 0, 0.07)", "valence_spin_splitting_meV": 0, "valence_spin_splitting_coefficient_α_eV_Å": 0, "conduction_spin_splitting_meV": 0, "conduction_spin_splitting_coefficient_α_eV_Å": 0}, "structure": {"cell": {"a": 15.177, "b": 4.581, "c": 8.041, "beta": 98.43}, "sites": [["Pb", "2a", 0, 0, 0], ["Pb", "4i", 0.2559, 0, 0.776], ["Te", "4i", 0.3737, 0, 0.1233], ["At", "4i", 0.1141, 0, 0.3825]], "relaxed_in": "r²SCAN+rVV10", "starting_structure": "a guess, made by putting other elements into another crystal's structure, with its cell estimated from like compounds, by learned potentials and a fit to DFT's volumes"}, "ground_state": {"method": "r²SCAN+rVV10", "program": "dft", "energy_above_hull_meV_per_atom": 28, "magnetic_order": "none"}, "notes_on_the_results": {"notes": ["In so narrow a gap the coupling may have inverted the bands, which this calculation doesn't check.", "Without the coupling, neither edge is a threefold level that lies clear of the other bands, so no split-off energy is given."]}, "run_times": {"this_property": ["r²SCAN single point, 2 runs (7 atoms): 7 s (36 k-points) and 31 s (128 k-points) on 4 vCPUs (Intel Xeon).", "r²SCAN single point with band energies, 4 runs (7 atoms, 36 k-points): from 23 s (bands at 11 k-points) to 47 s (bands at 86 k-points) on 4 vCPUs (Intel Xeon), summing to 2.3 min.", "r²SCAN+SOC single point with band energies (7 atoms, 36 k-points, with a search for the band edges over many further k-points): 11 min on 16 vCPUs (Intel Xeon).", "Together these used 3.2 vCPU-hours."]}}